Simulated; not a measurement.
{"formula": "Sr3GaP3", "space_group": "Pnma", "property": "refractive index and optical absorption", "method": {"name": "r²SCAN+rVV10 by independent particles, moved to HSE06's gap, without excitons, local fields, phonons or spin–orbit coupling", "program": "dft", "known_error": "In our tests on 54 crystals with direct gaps over 1.2 eV, it missed the refractive index measured below the gap by 3% on average, while Abbe numbers were about a quarter too high, and absorption near the edge was often only half the measured."}, "notes": ["The onsets share the error of HSE06's gap. In our tests on 150 semiconductors to which it gave 1 to 4 eV, HSE06 missed the measured gap by 0.3 eV on average, and was up to about 1 eV too narrow in ionic ones."], "caution": "Some of these results are doubtful; see the notes after them.", "values": {"refractive_index_at_long_wavelengths": 2.86, "electronic_permittivity": 8.16, "refractive_index_at_589_nm": 3.17, "refractive_index_at_589_nm_by_polarisation": {"along a": 3.22, "along b": 3.08, "along c": 3.22}, "birefringence_at_long_wavelengths": 0.108, "birefringence_at_589_nm": 0.144, "abbe_number": null, "onset_of_direct_absorption_at_1_per_μm_eV": 1.52, "onset_above_band_gap_eV": 0.34, "onset_of_direct_absorption_at_10_per_μm_eV": 2.68, "direct_absorption_at_589_nm_per_μm": 5.5, "efficiency_of_an_ideal_solar_cell_0.5_μm_thick_by_direct_absorption_percent": 24.4}, "structure": {"cell": {"a": 12.736, "b": 4.252, "c": 13.449}, "sites": [["Sr", "4c", 0.0787, 0.25, 0.1055], ["Sr", "4c", 0.2776, 0.25, 0.2941], ["Sr", "4c", 0.3646, 0.25, -0.001], ["Ga", "4c", 0.0583, 0.25, 0.7044], ["P", "4c", 0.0391, 0.25, 0.3451], ["P", "4c", 0.0897, 0.25, 0.8808], ["P", "4c", 0.2317, 0.25, 0.6267]], "relaxed_in": "r²SCAN+rVV10", "starting_structure": "a guess, made by putting other elements into another crystal's structure, and relaxing or resizing it with learned potentials"}, "ground_state": {"method": "r²SCAN+rVV10", "program": "dft", "energy_above_hull_meV_per_atom": 24, "magnetic_order": "none"}, "notes_on_the_results": {"notes": ["Every transition is moved up by 0.38 eV, which makes the least direct gap 1.18 eV, as in HSE06. That is also its band gap.", "The transition across r²SCAN+rVV10's least direct gap, at Γ, is forbidden or nearly so: its Kane energy 2|p|²/m is under 0.01 eV. The first transition at that point whose mean Kane energy is 1 eV or more lies 0.34 eV higher.", "Direct absorption that is under 1 per μm, but can still matter in a thick piece, begins at the least direct gap of 1.18 eV.", "Some polarisation reaches 1 per μm at 1.40 eV, and at 1.65 eV all of them do, a spread of 0.25 eV. By axis, it is first reached at 1.59 eV along a, 1.40 eV along b and 1.65 eV along c.", "Up to 8 eV, the mean ε₂, smoothed by 0.1 eV, has a peak of 12 at 4.1 eV.", "Light of 589 nm lies above the direct gap, so the index there is the real part of a complex one, which we haven't tested and which can change fast with the wavelength. The mean index rises by 0.3183 from 656 to 486 nm, for an Abbe number of 6.8, which doesn't count, since the crystal absorbs at or near those wavelengths.", "Sunlight (AM1.5G) offers 41.1 mA/cm² above the band gap of 1.18 eV, of which a film 500 nm thick on a mirror, with no reflection at its front, absorbs 30.3. With only the radiative loss of a perfect absorber with that gap, a film's efficiency would be 24.4%.", "The remaining notes are on the crystal's structure and ground state.", "The crystal lies 24 meV per atom above another structure of this formula, a measured one (COD 1540505) in space group Cmce.", "At its size, the gap in r²SCAN+rVV10 is typically 20 to 40% too narrow, by our tests, and can be under half the real one."]}, "run_times": {"this_property": ["HSE06 single point with band energies (28 atoms, 12 k-points, bands at 2 k-points): 24 s on 32 vCPUs (AMD EPYC).", "r²SCAN+rVV10 single point with independent-particle optics (28 atoms, 60 k-points, 30-point k-mesh for the optics, 307 bands, k·p interpolation between the k-points): 99 s on 16 vCPUs (AMD EPYC).", "r²SCAN+rVV10 single point with independent-particle optics (28 atoms, 60 k-points, 1 k-point for the optics, 102 empty bands): 40 s on 16 vCPUs (AMD EPYC).", "Together these used 50 vCPU-minutes."]}}